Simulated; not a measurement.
{"formula": "KInTe2", "space_group": "I4/mcm", "property": "band gap under pressure", "method": {"name": "r²SCAN+rVV10, from cells of slightly less and more volume with the shape and atoms relaxed, at 0 K", "program": "dft", "known_error": "In our tests of r²SCAN on nine mostly stiff crystals without moments, the gap's dE/d ln V was on average 1.0 eV from the measured one and its dE/dP 7 meV per GPa, though a soft crystal's error per GPa can be many times that."}, "notes": ["The slopes leave out spin–orbit coupling, which can change them.", "The remaining notes are on the crystal's structure and ground state.", "The gap in r²SCAN+rVV10 is typically 20 to 30% too narrow, by our tests.", "With spin–orbit coupling a gap in r²SCAN+rVV10 is usually too narrow, so it needn't be nearer the real one than the gap without."], "caution": "Some of these results are doubtful; see the notes after them.", "structure": {"cell": {"a": 8.603, "c": 7.329}, "sites": [["K", "4a", 0, 0, 0.25], ["In", "4b", 0, 0.5, 0.25], ["Te", "8h", 0.1769, 0.6769, 0]], "relaxed_in": "r²SCAN+rVV10", "starting_structure": "a measured one from the Crystallography Open Database"}, "values": {"gap_slope_with_pressure_meV_per_GPa": -38.6, "gap_slope_with_log_volume_eV": 0.82, "least_direct_gap_slope_with_log_volume_eV": 0.35, "hydrostatic_bulk_modulus_GPa": 21.4}, "ground_state": {"method": "r²SCAN+rVV10", "program": "dft", "energy_above_hull_meV_per_atom": 0, "band_gap_eV": 1.31, "band_gap_with_spin_orbit_eV": 1.19, "magnetic_order": "none"}, "notes_on_the_results": {"notes": ["With 2% less and more volume (steps of 0.02 in ln V), and the shape and atoms relaxed, the pressure changes by +0.44 and −0.41 GPa, which is a bulk modulus of 21.4 GPa. Each 1% of volume changes a by 0.39% and c by 0.22%.", "The r²SCAN+rVV10 gap changes by −17 meV when squeezed and by +16 meV when stretched, so dE/d ln V is 0.82 eV and dE/dP is −38.6 meV per GPa.", "The least direct gap changes by −7 meV when squeezed and by +7 meV when stretched, so its dE/d ln V is 0.35 eV and its dE/dP is −16.3 meV per GPa.", "A slope of under 1 eV in the volume is within the method's error, so even its sign is unsure."]}, "run_times": {"this_property": ["r²SCAN+rVV10 relaxation in a fixed cell, 5 runs (8 atoms, 144 k-points): from 8 s (1 step) to 11 s (3 steps) on 16 vCPUs (AMD EPYC), summing to 50 s.", "r²SCAN+rVV10 single point with band energies, 3 runs (8 atoms, 32 k-points, bands at 15 k-points): 8 to 9 s each on 4 vCPUs (AMD EPYC), summing to 26 s.", "Together these used 15 vCPU-minutes."]}}